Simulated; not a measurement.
{"material": "Cu on AlN(10-10)", "family": "contacts to nitride semiconductors", "design": {"semiconductor": "AlN", "face": "(10-10)", "contact": "Cu"}, "name": "Cu on AlN(10-10)", "semiconductor": "AlN", "semiconductor_face": "(10-10)", "contact": "Cu", "contact_structure": "fcc", "contact_space_group": "Fm-3m", "spin": "none, so any magnetic order is left out", "terminating_element": null, "segregated_element": null, "method": "Periodic cells of alternating semiconductor and contact, each with two interfaces and its own orientation of the contact, which takes the strain. The learned potential PET-MAD chose each cell's endings and arrangement. Our DFT code then relaxed all but the semiconductor's middle in r²SCAN (PAW, 480 eV). A barrier joins r²SCAN's Fermi level to the bulk's HSE06 band edges through the electrostatic potential in that middle, with spin–orbit coupling in the valence edge. It and the interface energy are means of the cell's two interfaces. The interface energy is against the bulk semiconductor and the strained contact, whose strain energy is the learned potential's, at the chemical potentials given, which are in the middle of any range that is left free, and against the pure element for any added atoms. That with no reservoir has each cell at the potentials that favour it least, of those that the two crystals allow. A relaxation has settled once its forces are under 0.12 eV/Å and the next step promises under 0.03 eV, or once they are under 0.35 eV/Å and two steps have gained under 0.03 eV.", "check_against_measurements": {"summary": "This method failed its comparison with measurements on such contacts. Against published electron barriers of 13 contacts on GaN and AlN, it was 1.16 eV off (root mean square), though studies of n-type and p-type layers differ by more than that among themselves. Within one study, the difference between two contacts was 1.00 eV off, which is worse than the 0.42 eV of predicting none. AlGaN₂, BN, most compounds and interface energies are unchecked. That comparison came before the search was made to favour stoichiometric faces, and a rerun of most of its cases was still worse than predicting none. The calculated gaps of GaN and AlN are 3.15 and 5.61 eV, against a measured 3.43 (Liu et al., MRS Proceedings) and 6.02 (Physical Review B 82, 075208, 2010). So these values are this method's, and aren't known to be a real contact's.", "properties": {}}, "notes": ["every interface is clean and at 0 K; the search lets the outer 3 to 4 Å of each crystal mix, which for a reactive metal can take up most or all of the contact, as that may be only 11 Å thick", "the search is short and can miss the lowest arrangement, and the barriers have no image lowering or band bending", "the k-mesh is shifted to leave out the zone's centre, so states at a band's very edge aren't sampled; a negative barrier means that the Fermi level lies in the band, and its size is rough", "VASP supplied the band edges' small steps from the k-mesh to the true extrema, and the spin–orbit shift", "in choosing the cells, any more or less N than a stoichiometric face has was priced at whichever end of the semiconductor's range of chemical potentials favours it least"], "electron_barrier_eV": 3.09, "hole_barrier_eV": 2.51, "hse06_band_gap_eV": 5.61, "interface_energy_J_per_m2": 2.4, "interface_energy_with_no_reservoir_J_per_m2": 2.4, "values_are": "means over the cells", "cells_without_a_result": 0, "barrier_standard_error_eV": 0.16, "barrier_standard_error_is": "from the 0.27 eV by which such a contact's cells usually scatter", "chemical_potentials_against_the_elements_eV": {"Al": -1.63, "N": -1.63, "Cu": 0.0}, "cells": [{"contact_face": "(100)", "contact_strains_percent": [4.2, -0.7], "area_angstrom2": 46.3, "formula": "Al54Cu56N54", "electron_barrier_eV": 3.07, "hole_barrier_eV": 2.53, "interface_energy_J_per_m2": 2.36, "k_mesh": [6, 4, 1], "largest_force_eV_per_angstrom": 0.072, "relaxation_settled": true, "thickest_mixed_layer_angstrom": 0.0, "contact_atoms": 56, "contact_atoms_over_3.6_angstrom_from_the_semiconductors": 42, "structure_from_the_learned_potential": {"lattice_angstrom": [[3.106, 4.974, 0.0], [-6.212, 4.974, 0.0], [-1.532, -0.016, 38.641]], "species": ["Cu", "Cu", "Cu", "Cu", "Cu", "Cu", "Cu", "Cu", "Cu", "Cu", "Cu", "Cu", "Cu", "Cu", "N", "N", "Al", "N", "Al", "Al", "Al", "Al", "Al", "N", "N", "N", "N", "N", "N", "Al", "Al", "Al", "N", "N", "N", "Al", "Al", "Al", "Al", "N", "Al", "N", "Al", "N", "Al", "N", "Al", "N", "Al", "N", "Al", "N", "Al", "N", "Al", "N", "Al", "N", "Al", "N", "Al", "N", "Al", "N", "Al", "N", "Al", "N", "Al", "N", "Al", "N", "Al", "N", "Al", "N", "Al", "N", "Al", "N", "Al", "N", "Al", "N", "Al", "N", "Al", "N", "Al", "N", "Al", "N", "Al", "N", "Al", "N", "Al", "N", "Al", "Al", "Al", "N", "N", "N", "Al", "Al", "Al", "N", "N", "N", "N", "N", "N", "Al", "Al", "Al", "Al", "Al", "N", "Al", "N", "N", "Cu", "Cu", "Cu", "Cu", "Cu", "Cu", "Cu", "Cu", "Cu", "Cu", "Cu", "Cu", "Cu", "Cu", "Cu", "Cu", "Cu", "Cu", "Cu", "Cu", "Cu", "Cu", "Cu", "Cu", "Cu", "Cu", "Cu", "Cu", "Cu", "Cu", "Cu", "Cu", "Cu", "Cu", "Cu", "Cu", "Cu", "Cu", "Cu", "Cu", "Cu", "Cu"], "cartesian_positions_angstrom": [[-4.442, 7.373, -14.967], [-1.763, 3.103, -14.966], [0.446, 4.5, -14.958], [-2.178, 8.77, -14.954], [-0.904, 6.706, -14.95], [-0.432, 1.011, -14.949], [-3.111, 5.256, -14.945], [-1.33, 4.956, -13.338], [2.266, 4.194, -13.298], [-4.876, 5.58, -13.292], [0.856, 6.239, -13.254], [-3.463, 3.443, -13.153], [-0.024, 2.729, -13.105], [-2.776, 6.992, -13.05], [-3.117, 8.049, -11.253], [-3.108, 3.114, -11.192], [-3.092, 4.98, -11.166], [-0.005, 3.091, -11.158], [0.014, 4.936, -11.14], [-3.1, 9.925, -11.121], [-1.548, 7.482, -10.351], [-4.66, 7.472, -10.342], [-1.564, 2.507, -10.336], [-4.653, 5.581, -10.316], [-1.542, 5.589, -10.313], [1.559, 5.582, -10.304], [-1.559, 8.057, -8.539], [1.557, 3.083, -8.534], [-1.559, 3.083, -8.527], [-1.554, 4.975, -8.494], [-4.655, 4.974, -8.49], [1.552, 4.976, -8.484], [0.002, 0.601, -7.623], [-3.106, 5.574, -7.622], [-0.002, 5.573, -7.62], [-0.001, 2.5, -7.628], [-3.106, 7.472, -7.626], [-0.004, 7.473, -7.625], [-3.105, 4.986, -5.818], [-3.108, 3.088, -5.834], [0.001, 0.013, -5.818], [-3.106, 8.062, -5.834], [-0.0, 4.986, -5.817], [0.0, 3.088, -5.834], [-1.553, 7.475, -4.931], [-1.553, 5.576, -4.931], [1.553, 2.501, -4.931], [-4.659, 5.576, -4.931], [-1.553, 2.501, -4.931], [1.553, 5.576, -4.931], [-1.553, 4.988, -3.138], [-1.553, 3.089, -3.138], [-4.659, 4.988, -3.138], [-1.553, 8.062, -3.138], [1.553, 4.988, -3.138], [1.553, 3.089, -3.138], [-3.106, 2.501, -2.242], [0.0, 5.576, -2.242], [-3.106, 7.475, -2.242], [-3.106, 5.576, -2.242], [0.0, 2.501, -2.242], [0.0, 0.602, -2.242], [0.0, 4.988, -0.448], [0.0, 3.089, -0.448], [-3.106, 4.988, -0.448], [-3.106, 3.089, -0.448], [0.0, 0.014, -0.448], [-3.106, 8.062, -0.448], [-1.553, 2.501, 0.448], [1.553, 5.576, 0.448], [-1.553, 7.475, 0.448], [-1.553, 5.576, 0.448], [1.553, 2.501, 0.448], [-4.659, 5.576, 0.448], [1.553, 4.988, 2.242], [1.553, 3.089, 2.242], [-1.553, 4.988, 2.242], [-1.553, 3.089, 2.242], [-4.659, 4.988, 2.242], [-1.553, 8.062, 2.242], [0.0, 2.501, 3.138], [0.0, 0.602, 3.138], [-3.106, 2.501, 3.138], [0.0, 5.576, 3.138], [-3.106, 7.475, 3.138], [-3.106, 5.576, 3.138], [0.0, 0.014, 4.931], [-3.106, 8.062, 4.931], [0.0, 4.988, 4.931], [0.0, 3.089, 4.931], [-3.106, 4.988, 4.931], [-3.106, 3.089, 4.931], [1.553, 2.5, 5.818], [-4.659, 5.576, 5.834], [-1.552, 2.5, 5.818], [1.551, 5.576, 5.833], [-1.552, 7.474, 5.818], [-1.553, 5.576, 5.834], [1.55, 4.989, 7.625], [-1.552, 4.988, 7.625], [-4.658, 4.99, 7.628], [1.553, 3.089, 7.62], [-1.551, 3.09, 7.622], [-1.548, 8.064, 7.622], [-3.104, 7.467, 8.484], [0.006, 7.465, 8.49], [0.002, 2.492, 8.494], [-0.004, 0.6, 8.526], [-3.1, 5.574, 8.534], [-0.005, 5.574, 8.538], [-3.096, 8.074, 10.303], [0.016, 3.108, 10.313], [-3.096, 3.1, 10.316], [-3.114, 9.972, 10.336], [-3.104, 4.99, 10.343], [0.007, 5.001, 10.351], [-1.544, 7.446, 11.12], [-4.642, 7.428, 11.138], [-4.661, 5.583, 11.158], [-1.535, 2.499, 11.167], [1.553, 5.608, 11.188], [-1.561, 5.568, 11.257], [-1.206, 4.494, 13.052], [-4.673, 5.204, 13.103], [1.212, 5.915, 13.148], [-3.785, 8.711, 13.258], [-3.307, 3.082, 13.291], [-2.378, 6.663, 13.291], [0.238, 2.458, 13.34], [-1.967, 8.456, 14.946], [-1.542, 2.754, 14.944], [0.667, 4.207, 14.949], [-0.61, 6.271, 14.952], [-4.194, 6.971, 14.957], [-2.873, 4.872, 14.965], [-0.193, 0.603, 14.966], [0.249, 2.398, 16.704], [-1.09, 4.519, 16.706], [-2.405, 6.659, 16.696], [-3.755, 8.778, 16.704], [1.142, 5.952, 16.704], [-3.306, 3.098, 16.72], [-4.637, 5.228, 16.711], [0.692, 4.171, 18.449], [-0.642, 6.294, 18.452], [-1.975, 8.43, 18.45], [-0.198, 0.614, 18.451], [-1.524, 2.746, 18.453], [-2.856, 4.88, 18.453], [-4.188, 7.005, 18.446], [1.132, 5.942, 20.191], [-3.303, 3.1, 20.189], [-4.63, 5.232, 20.187], [0.251, 2.393, 20.188], [-1.08, 4.518, 20.194], [-2.413, 6.657, 20.191], [-3.747, 8.78, 20.188], [-1.529, 2.74, 21.93], [-2.854, 4.882, 21.936], [-4.193, 7.004, 21.934], [0.703, 4.17, 21.946], [-0.646, 6.29, 21.936], [-1.961, 8.437, 21.936], [-0.197, 0.609, 21.92]]}, "structure_relaxed_in_r2scan": {"lattice_angstrom": [[3.106, 4.974, 0.0], [-6.212, 4.974, 0.0], [-1.537, -0.016, 38.708]], "species": ["Cu", "Cu", "Cu", "Cu", "Cu", "Cu", "Cu", "Cu", "Cu", "Cu", "Cu", "Cu", "Cu", "Cu", "N", "N", "Al", "N", "Al", "Al", "Al", "Al", "Al", "N", "N", "N", "N", "N", "N", "Al", "Al", "Al", "N", "N", "N", "Al", "Al", "Al", "Al", "N", "Al", "N", "Al", "N", "Al", "N", "Al", "N", "Al", "N", "Al", "N", "Al", "N", "Al", "N", "Al", "N", "Al", "N", "Al", "N", "Al", "N", "Al", "N", "Al", "N", "Al", "N", "Al", "N", "Al", "N", "Al", "N", "Al", "N", "Al", "N", "Al", "N", "Al", "N", "Al", "N", "Al", "N", "Al", "N", "Al", "N", "Al", "N", "Al", "N", "Al", "N", "Al", "Al", "Al", "N", "N", "N", "Al", "Al", "Al", "N", "N", "N", "N", "N", "N", "Al", "Al", "Al", "Al", "Al", "N", "Al", "N", "N", "Cu", "Cu", "Cu", "Cu", "Cu", "Cu", "Cu", "Cu", "Cu", "Cu", "Cu", "Cu", "Cu", "Cu", "Cu", "Cu", "Cu", "Cu", "Cu", "Cu", "Cu", "Cu", "Cu", "Cu", "Cu", "Cu", "Cu", "Cu", "Cu", "Cu", "Cu", "Cu", "Cu", "Cu", "Cu", "Cu", "Cu", "Cu", "Cu", "Cu", "Cu", "Cu"], "cartesian_positions_angstrom": [[-4.439, 7.384, -14.996], [-1.765, 3.107, -15.001], [0.43, 4.5, -15.002], [-2.175, 8.772, -14.979], [-0.903, 6.71, -14.983], [-0.415, 1.021, -14.98], [-3.116, 5.262, -14.956], [-1.339, 4.972, -13.351], [2.259, 4.212, -13.344], [-4.881, 5.58, -13.301], [0.862, 6.233, -13.303], [-3.437, 3.421, -13.141], [-0.03, 2.751, -13.108], [-2.798, 7.017, -13.037], [-3.112, 8.054, -11.218], [-3.112, 3.152, -11.162], [-3.09, 5.011, -11.164], [-0.004, 3.105, -11.149], [0.015, 4.953, -11.168], [-3.096, 9.932, -11.146], [-1.545, 7.495, -10.348], [-4.662, 7.479, -10.344], [-1.564, 2.516, -10.347], [-4.657, 5.591, -10.296], [-1.532, 5.602, -10.296], [1.56, 5.589, -10.302], [-1.557, 8.062, -8.521], [1.556, 3.089, -8.522], [-1.557, 3.086, -8.52], [-1.55, 4.979, -8.506], [-4.656, 4.98, -8.5], [1.552, 4.983, -8.503], [0.001, 0.603, -7.619], [-3.104, 5.575, -7.619], [0.0, 5.575, -7.617], [-0.001, 2.504, -7.632], [-3.106, 7.476, -7.628], [-0.002, 7.476, -7.629], [-3.106, 4.986, -5.826], [-3.107, 3.088, -5.827], [-0.0, 0.013, -5.827], [-3.106, 8.062, -5.827], [-0.0, 4.986, -5.826], [0.0, 3.088, -5.828], [-1.553, 7.475, -4.931], [-1.553, 5.576, -4.931], [1.553, 2.501, -4.931], [-4.659, 5.576, -4.931], [-1.553, 2.501, -4.931], [1.553, 5.576, -4.931], [-1.553, 4.988, -3.138], [-1.553, 3.089, -3.138], [-4.659, 4.988, -3.138], [-1.553, 8.062, -3.138], [1.553, 4.988, -3.138], [1.553, 3.089, -3.138], [-3.106, 2.501, -2.242], [0.0, 5.576, -2.242], [-3.106, 7.475, -2.242], [-3.106, 5.576, -2.242], [0.0, 2.501, -2.242], [0.0, 0.602, -2.242], [0.0, 4.988, -0.448], [0.0, 3.089, -0.448], [-3.106, 4.988, -0.448], [-3.106, 3.089, -0.448], [0.0, 0.014, -0.448], [-3.106, 8.062, -0.448], [-1.553, 2.501, 0.448], [1.553, 5.576, 0.448], [-1.553, 7.475, 0.448], [-1.553, 5.576, 0.448], [1.553, 2.501, 0.448], [-4.659, 5.576, 0.448], [1.553, 4.988, 2.242], [1.553, 3.089, 2.242], [-1.553, 4.988, 2.242], [-1.553, 3.089, 2.242], [-4.659, 4.988, 2.242], [-1.553, 8.062, 2.242], [0.0, 2.501, 3.138], [0.0, 0.602, 3.138], [-3.106, 2.501, 3.138], [0.0, 5.576, 3.138], [-3.106, 7.475, 3.138], [-3.106, 5.576, 3.138], [0.0, 0.014, 4.931], [-3.106, 8.062, 4.931], [0.0, 4.988, 4.931], [0.0, 3.089, 4.931], [-3.106, 4.988, 4.931], [-3.106, 3.089, 4.931], [1.553, 2.499, 5.825], [-4.658, 5.574, 5.828], [-1.552, 2.499, 5.825], [1.552, 5.575, 5.826], [-1.553, 7.473, 5.825], [-1.553, 5.575, 5.826], [1.552, 4.989, 7.627], [-1.552, 4.989, 7.627], [-4.658, 4.99, 7.631], [1.554, 3.088, 7.615], [-1.55, 3.088, 7.617], [-1.55, 8.063, 7.617], [-3.105, 7.47, 8.5], [0.004, 7.467, 8.498], [0.004, 2.493, 8.504], [-0.003, 0.6, 8.516], [-3.101, 5.577, 8.52], [-0.003, 5.576, 8.519], [-3.097, 8.076, 10.298], [0.022, 3.116, 10.293], [-3.101, 3.105, 10.293], [-3.115, 9.976, 10.343], [-3.106, 4.993, 10.342], [0.009, 5.008, 10.346], [-1.54, 7.448, 11.142], [-4.642, 7.439, 11.163], [-4.66, 5.59, 11.145], [-1.534, 2.522, 11.162], [1.55, 5.638, 11.156], [-1.557, 5.568, 11.218], [-1.229, 4.515, 13.033], [-4.681, 5.221, 13.1], [1.235, 5.893, 13.135], [-3.782, 8.704, 13.297], [-3.313, 3.081, 13.294], [-2.385, 6.68, 13.331], [0.228, 2.471, 13.346], [-1.953, 8.464, 14.97], [-1.549, 2.76, 14.948], [0.665, 4.208, 14.974], [-0.608, 6.27, 14.97], [-4.213, 6.971, 14.992], [-2.872, 4.882, 14.987], [-0.197, 0.606, 14.993], [0.235, 2.399, 16.734], [-1.093, 4.522, 16.732], [-2.405, 6.662, 16.72], [-3.756, 8.778, 16.73], [1.135, 5.953, 16.731], [-3.303, 3.099, 16.749], [-4.638, 5.229, 16.743], [0.689, 4.173, 18.476], [-0.648, 6.295, 18.483], [-1.979, 8.432, 18.473], [-0.204, 0.615, 18.48], [-1.53, 2.748, 18.477], [-2.857, 4.881, 18.486], [-4.19, 7.006, 18.47], [1.127, 5.945, 20.223], [-3.31, 3.101, 20.216], [-4.635, 5.235, 20.218], [0.249, 2.394, 20.21], [-1.084, 4.519, 20.226], [-2.417, 6.66, 20.22], [-3.753, 8.782, 20.213], [-1.531, 2.742, 21.954], [-2.871, 4.885, 21.963], [-4.198, 7.008, 21.964], [0.702, 4.175, 21.977], [-0.65, 6.291, 21.967], [-1.97, 8.439, 21.966], [-0.196, 0.612, 21.948]]}}, {"contact_face": "(100)", "contact_strains_percent": [-1.7, -1.8], "area_angstrom2": 61.8, "formula": "Al72Cu80N72", "electron_barrier_eV": 3.1, "hole_barrier_eV": 2.51, "interface_energy_J_per_m2": 2.43, "k_mesh": [6, 2, 1], "largest_force_eV_per_angstrom": 0.073, "relaxation_settled": true, "thickest_mixed_layer_angstrom": 0.0, "contact_atoms": 80, "contact_atoms_over_3.6_angstrom_from_the_semiconductors": 60, "structure_from_the_learned_potential": {"lattice_angstrom": [[0.0, 4.974, 0.0], [-12.424, 0.0, 0.0], [1.612, -1.244, 39.319]], "species": ["Cu", "Cu", "Cu", "Cu", "Cu", "Cu", "Cu", "Cu", "Cu", "Cu", "Cu", "Cu", "Cu", "Cu", "Cu", "Cu", "Cu", "Cu", "Cu", "Cu", "N", "N", "Al", "Al", "N", "N", "Al", "Al", "Al", "Al", "N", "Al", "Al", "N", "N", "N", "N", "N", "Al", "N", "Al", "Al", "N", "Al", "N", "N", "N", "N", "Al", "Al", "Al", "Al", "Al", "N", "Al", "N", "Al", "N", "Al", "N", "Al", "N", "Al", "N", "Al", "N", "Al", "N", "Al", "N", "Al", "N", "Al", "N", "Al", "N", "Al", "N", "Al", "N", "Al", "N", "Al", "N", "Al", "N", "Al", "N", "Al", "N", "Al", "N", "Al", "N", "Al", "N", "Al", "N", "Al", "N", "Al", "N", "Al", "N", "Al", "N", "Al", "N", "Al", "N", "Al", "N", "Al", "N", "Al", "N", "Al", "N", "Al", "N", "Al", "N", "Al", "N", "Al", "N", "Al", "N", "Al", "N", "Al", "N", "Al", "Al", "Al", "Al", "N", "N", "N", "N", "Al", "N", "Al", "Al", "Al", "N", "N", "N", "N", "N", "N", "Al", "N", "Al", "Al", "Al", "Al", "Al", "N", "N", "Al", "Al", "N", "N", "Cu", "Cu", "Cu", "Cu", "Cu", "Cu", "Cu", "Cu", "Cu", "Cu", "Cu", "Cu", "Cu", "Cu", "Cu", "Cu", "Cu", "Cu", "Cu", "Cu", "Cu", "Cu", "Cu", "Cu", "Cu", "Cu", "Cu", "Cu", "Cu", "Cu", "Cu", "Cu", "Cu", "Cu", "Cu", "Cu", "Cu", "Cu", "Cu", "Cu", "Cu", "Cu", "Cu", "Cu", "Cu", "Cu", "Cu", "Cu", "Cu", "Cu", "Cu", "Cu", "Cu", "Cu", "Cu", "Cu", "Cu", "Cu", "Cu", "Cu"], "cartesian_positions_angstrom": [[-4.742, 2.09, -15.117], [-7.244, 2.078, -15.106], [-2.243, 2.067, -15.094], [-7.236, 4.473, -15.093], [-4.744, 4.473, -15.096], [-2.254, 4.472, -15.086], [-9.718, 4.474, -15.074], [-9.725, 2.034, -15.077], [-12.193, 2.021, -15.071], [-12.197, 4.472, -15.068], [-5.976, 0.806, -13.446], [-3.524, 0.8, -13.431], [-8.435, 0.776, -13.375], [-1.055, 0.76, -13.345], [-10.946, 0.734, -13.301], [-10.969, 3.224, -13.155], [-6.027, 3.272, -13.146], [-3.438, 3.266, -13.143], [-0.945, 3.238, -13.138], [-8.553, 3.252, -13.142], [-0.006, 3.104, -11.227], [-9.314, 3.104, -11.207], [-12.42, 4.955, -11.164], [-9.328, 4.954, -11.153], [-3.114, 3.104, -11.159], [-6.21, 3.104, -11.152], [-3.099, 4.95, -11.114], [-6.22, 4.948, -11.103], [-10.874, 2.502, -10.359], [-1.553, 2.501, -10.344], [-10.877, 0.615, -10.327], [-7.768, 2.5, -10.337], [-4.66, 2.499, -10.323], [-1.54, 0.614, -10.314], [-7.78, 0.613, -10.309], [-4.658, 0.613, -10.303], [-10.873, 3.084, -8.549], [-1.549, 3.083, -8.535], [-10.873, 4.978, -8.499], [-7.77, 3.082, -8.528], [-1.547, 4.976, -8.492], [-7.772, 4.975, -8.489], [-4.659, 3.082, -8.515], [-4.659, 4.974, -8.483], [-9.325, 0.601, -7.623], [-6.216, 0.599, -7.621], [-12.421, 0.601, -7.623], [-3.102, 0.6, -7.621], [-9.322, 2.5, -7.629], [-12.422, 2.5, -7.63], [-3.103, 2.5, -7.623], [-6.215, 2.499, -7.621], [-6.212, 0.012, -5.817], [-6.213, 3.088, -5.83], [-3.105, 0.012, -5.818], [-3.104, 3.088, -5.832], [0.001, 0.013, -5.819], [0.001, 3.088, -5.836], [-9.319, 0.013, -5.819], [-9.32, 3.088, -5.836], [-7.765, 2.501, -4.931], [-7.765, 0.602, -4.931], [-4.659, 2.501, -4.931], [-4.659, 0.602, -4.931], [-1.553, 2.501, -4.931], [-1.553, 0.602, -4.931], [-10.871, 2.501, -4.931], [-10.871, 0.602, -4.931], [-4.659, 0.014, -3.138], [-4.659, 3.089, -3.138], [-1.553, 0.014, -3.138], [-1.553, 3.089, -3.138], [-10.871, 0.014, -3.138], [-10.871, 3.089, -3.138], [-7.765, 0.014, -3.138], [-7.765, 3.089, -3.138], [-6.212, 2.501, -2.242], [-6.212, 0.602, -2.242], [-3.106, 2.501, -2.242], [-3.106, 0.602, -2.242], [0.0, 2.501, -2.242], [0.0, 0.602, -2.242], [-9.318, 2.501, -2.242], [-9.318, 0.602, -2.242], [-3.106, 0.014, -0.448], [-3.106, 3.089, -0.448], [0.0, 0.014, -0.448], [0.0, 3.089, -0.448], [-9.318, 0.014, -0.448], [-9.318, 3.089, -0.448], [-6.212, 0.014, -0.448], [-6.212, 3.089, -0.448], [-4.659, 2.501, 0.448], [-4.659, 0.602, 0.448], [-1.553, 2.501, 0.448], [-1.553, 0.602, 0.448], [-10.871, 2.501, 0.448], [-10.871, 0.602, 0.448], [-7.765, 2.501, 0.448], [-7.765, 0.602, 0.448], [-1.553, 0.014, 2.242], [-1.553, 3.089, 2.242], [-10.871, 0.014, 2.242], [-10.871, 3.089, 2.242], [-7.765, 0.014, 2.242], [-7.765, 3.089, 2.242], [-4.659, 0.014, 2.242], [-4.659, 3.089, 2.242], [-3.106, 2.501, 3.138], [-3.106, 0.602, 3.138], [0.0, 2.501, 3.138], [0.0, 0.602, 3.138], [-9.318, 2.501, 3.138], [-9.318, 0.602, 3.138], [-6.212, 2.501, 3.138], [-6.212, 0.602, 3.138], [0.0, 0.014, 4.931], [0.0, 3.089, 4.931], [-9.318, 0.014, 4.931], [-9.318, 3.089, 4.931], [-6.212, 0.014, 4.931], [-6.212, 3.089, 4.931], [-3.106, 0.014, 4.931], [-3.106, 3.089, 4.931], [-1.554, 2.501, 5.819], [-1.555, 0.602, 5.836], [-10.871, 2.5, 5.818], [-10.872, 0.603, 5.83], [-7.764, 2.5, 5.818], [-7.764, 0.603, 5.831], [-4.658, 2.501, 5.819], [-4.658, 0.602, 5.836], [-10.873, 4.989, 7.622], [-7.76, 4.989, 7.622], [-1.555, 4.99, 7.629], [-4.655, 4.99, 7.629], [-4.653, 3.09, 7.622], [-1.557, 3.09, 7.623], [-7.759, 3.089, 7.622], [-10.874, 3.089, 7.621], [-9.316, 2.491, 8.484], [-9.317, 0.599, 8.515], [-0.005, 2.492, 8.49], [-6.203, 2.493, 8.491], [-3.105, 2.495, 8.499], [-0.004, 0.6, 8.53], [-6.206, 0.6, 8.532], [-3.106, 0.601, 8.548], [-9.315, 3.106, 10.305], [-0.012, 3.106, 10.311], [-6.195, 3.106, 10.313], [-9.316, 4.992, 10.323], [-3.105, 3.106, 10.326], [-0.0, 4.992, 10.339], [-6.208, 4.993, 10.342], [-3.105, 4.994, 10.358], [-10.877, 2.468, 11.106], [-7.754, 2.469, 11.11], [-10.865, 0.624, 11.153], [-7.768, 0.624, 11.156], [-1.559, 2.474, 11.156], [-4.65, 2.475, 11.161], [-1.548, 0.623, 11.214], [-4.662, 0.623, 11.222], [-10.638, 0.783, 13.142], [-8.048, 0.781, 13.142], [-3.137, 0.731, 13.142], [-0.728, 0.764, 13.139], [-5.543, 0.76, 13.139], [-3.129, 3.217, 13.298], [-5.656, 3.256, 13.353], [-0.608, 3.26, 13.363], [-8.12, 3.29, 13.437], [-10.57, 3.291, 13.442], [-4.372, 1.987, 15.065], [-1.899, 4.517, 15.07], [-4.366, 4.514, 15.069], [-1.894, 1.987, 15.066], [-6.853, 1.986, 15.085], [-11.836, 1.987, 15.088], [-9.344, 1.986, 15.094], [-6.843, 4.559, 15.098], [-11.844, 4.563, 15.1], [-9.343, 4.579, 15.116], [-0.654, 3.264, 16.9], [-10.591, 3.272, 16.899], [-8.098, 3.272, 16.899], [-5.612, 3.264, 16.9], [-3.133, 3.257, 16.902], [-0.66, 0.783, 16.934], [-10.592, 0.793, 16.95], [-8.094, 0.793, 16.949], [-5.604, 0.783, 16.934], [-3.133, 0.775, 16.923], [-11.833, 2.031, 18.749], [-9.344, 2.034, 18.748], [-6.855, 2.031, 18.75], [-4.372, 2.027, 18.753], [-1.893, 2.026, 18.752], [-11.832, 4.508, 18.741], [-9.344, 4.509, 18.74], [-6.857, 4.509, 18.741], [-4.373, 4.507, 18.744], [-1.892, 4.507, 18.743], [-10.585, 0.775, 20.569], [-8.105, 0.776, 20.569], [-5.621, 0.778, 20.572], [-3.132, 0.778, 20.573], [-0.644, 0.777, 20.572], [-10.585, 3.27, 20.568], [-8.105, 3.271, 20.569], [-5.62, 3.276, 20.571], [-3.131, 3.278, 20.572], [-0.644, 3.274, 20.571], [-9.345, 4.5, 22.414], [-6.866, 4.51, 22.416], [-4.378, 4.517, 22.417], [-1.885, 4.516, 22.418], [-11.824, 4.505, 22.416], [-9.347, 2.016, 22.393], [-6.872, 2.026, 22.379], [-4.379, 2.035, 22.365], [-1.881, 2.033, 22.369], [-11.817, 2.022, 22.385]]}, "structure_relaxed_in_r2scan": {"lattice_angstrom": [[0.0, 4.974, 0.0], [-12.424, 0.0, 0.0], [1.615, -1.204, 39.322]], "species": ["Cu", "Cu", "Cu", "Cu", "Cu", "Cu", "Cu", "Cu", "Cu", "Cu", "Cu", "Cu", "Cu", "Cu", "Cu", "Cu", "Cu", "Cu", "Cu", "Cu", "N", "N", "Al", "Al", "N", "N", "Al", "Al", "Al", "Al", "N", "Al", "Al", "N", "N", "N", "N", "N", "Al", "N", "Al", "Al", "N", "Al", "N", "N", "N", "N", "Al", "Al", "Al", "Al", "Al", "N", "Al", "N", "Al", "N", "Al", "N", "Al", "N", "Al", "N", "Al", "N", "Al", "N", "Al", "N", "Al", "N", "Al", "N", "Al", "N", "Al", "N", "Al", "N", "Al", "N", "Al", "N", "Al", "N", "Al", "N", "Al", "N", "Al", "N", "Al", "N", "Al", "N", "Al", "N", "Al", "N", "Al", "N", "Al", "N", "Al", "N", "Al", "N", "Al", "N", "Al", "N", "Al", "N", "Al", "N", "Al", "N", "Al", "N", "Al", "N", "Al", "N", "Al", "N", "Al", "N", "Al", "N", "Al", "N", "Al", "Al", "Al", "Al", "N", "N", "N", "N", "Al", "N", "Al", "Al", "Al", "N", "N", "N", "N", "N", "N", "Al", "N", "Al", "Al", "Al", "Al", "Al", "N", "N", "Al", "Al", "N", "N", "Cu", "Cu", "Cu", "Cu", "Cu", "Cu", "Cu", "Cu", "Cu", "Cu", "Cu", "Cu", "Cu", "Cu", "Cu", "Cu", "Cu", "Cu", "Cu", "Cu", "Cu", "Cu", "Cu", "Cu", "Cu", "Cu", "Cu", "Cu", "Cu", "Cu", "Cu", "Cu", "Cu", "Cu", "Cu", "Cu", "Cu", "Cu", "Cu", "Cu", "Cu", "Cu", "Cu", "Cu", "Cu", "Cu", "Cu", "Cu", "Cu", "Cu", "Cu", "Cu", "Cu", "Cu", "Cu", "Cu", "Cu", "Cu", "Cu", "Cu"], "cartesian_positions_angstrom": [[-4.744, 2.025, -15.104], [-7.25, 2.011, -15.102], [-2.244, 2.002, -15.1], [-7.243, 4.406, -15.088], [-4.746, 4.408, -15.085], [-2.252, 4.406, -15.089], [-9.724, 4.41, -15.097], [-9.729, 1.973, -15.105], [-12.196, 1.965, -15.106], [-12.198, 4.411, -15.099], [-5.984, 0.743, -13.452], [-3.517, 0.737, -13.443], [-8.456, 0.712, -13.405], [-1.04, 0.7, -13.385], [-10.954, 0.69, -13.348], [-10.978, 3.176, -13.206], [-6.044, 3.201, -13.126], [-3.418, 3.197, -13.126], [-0.923, 3.172, -13.141], [-8.587, 3.178, -13.131], [-0.005, 3.136, -11.212], [-9.309, 3.138, -11.183], [-12.417, 4.988, -11.193], [-9.326, 4.987, -11.176], [-3.114, 3.139, -11.134], [-6.206, 3.139, -11.126], [-3.099, 4.982, -11.133], [-6.216, 4.981, -11.123], [-10.872, 2.524, -10.366], [-1.55, 2.522, -10.348], [-10.875, 0.636, -10.316], [-7.765, 2.522, -10.338], [-4.659, 2.521, -10.324], [-1.539, 0.635, -10.305], [-7.776, 0.636, -10.298], [-4.656, 0.636, -10.286], [-10.873, 3.096, -8.541], [-1.548, 3.096, -8.525], [-10.872, 4.99, -8.516], [-7.768, 3.096, -8.515], [-1.546, 4.99, -8.509], [-7.77, 4.989, -8.504], [-4.658, 3.096, -8.502], [-4.658, 4.988, -8.496], [-9.325, 0.608, -7.621], [-6.216, 0.607, -7.617], [-12.419, 0.608, -7.621], [-3.099, 0.607, -7.618], [-9.322, 2.509, -7.634], [-12.421, 2.508, -7.634], [-3.102, 2.508, -7.627], [-6.214, 2.508, -7.624], [-6.213, 0.014, -5.826], [-6.213, 3.09, -5.824], [-3.105, 0.014, -5.827], [-3.104, 3.09, -5.826], [0.001, 0.015, -5.828], [0.001, 3.09, -5.831], [-9.319, 0.015, -5.828], [-9.32, 3.09, -5.831], [-7.765, 2.501, -4.931], [-7.765, 0.602, -4.931], [-4.659, 2.501, -4.931], [-4.659, 0.602, -4.931], [-1.553, 2.501, -4.931], [-1.553, 0.602, -4.931], [-10.871, 2.501, -4.931], [-10.871, 0.602, -4.931], [-4.659, 0.014, -3.138], [-4.659, 3.089, -3.138], [-1.553, 0.014, -3.138], [-1.553, 3.089, -3.138], [-10.871, 0.014, -3.138], [-10.871, 3.089, -3.138], [-7.765, 0.014, -3.138], [-7.765, 3.089, -3.138], [-6.212, 2.501, -2.242], [-6.212, 0.602, -2.242], [-3.106, 2.501, -2.242], [-3.106, 0.602, -2.242], [0.0, 2.501, -2.242], [0.0, 0.602, -2.242], [-9.318, 2.501, -2.242], [-9.318, 0.602, -2.242], [-3.106, 0.014, -0.448], [-3.106, 3.089, -0.448], [0.0, 0.014, -0.448], [0.0, 3.089, -0.448], [-9.318, 0.014, -0.448], [-9.318, 3.089, -0.448], [-6.212, 0.014, -0.448], [-6.212, 3.089, -0.448], [-4.659, 2.501, 0.448], [-4.659, 0.602, 0.448], [-1.553, 2.501, 0.448], [-1.553, 0.602, 0.448], [-10.871, 2.501, 0.448], [-10.871, 0.602, 0.448], [-7.765, 2.501, 0.448], [-7.765, 0.602, 0.448], [-1.553, 0.014, 2.242], [-1.553, 3.089, 2.242], [-10.871, 0.014, 2.242], [-10.871, 3.089, 2.242], [-7.765, 0.014, 2.242], [-7.765, 3.089, 2.242], [-4.659, 0.014, 2.242], [-4.659, 3.089, 2.242], [-3.106, 2.501, 3.138], [-3.106, 0.602, 3.138], [0.0, 2.501, 3.138], [0.0, 0.602, 3.138], [-9.318, 2.501, 3.138], [-9.318, 0.602, 3.138], [-6.212, 2.501, 3.138], [-6.212, 0.602, 3.138], [0.0, 0.014, 4.931], [0.0, 3.089, 4.931], [-9.318, 0.014, 4.931], [-9.318, 3.089, 4.931], [-6.212, 0.014, 4.931], [-6.212, 3.089, 4.931], [-3.106, 0.014, 4.931], [-3.106, 3.089, 4.931], [-1.554, 2.502, 5.828], [-1.555, 0.604, 5.831], [-10.872, 2.501, 5.826], [-10.872, 0.604, 5.824], [-7.764, 2.501, 5.826], [-7.763, 0.604, 5.825], [-4.658, 2.502, 5.828], [-4.657, 0.604, 5.831], [-10.874, 4.998, 7.625], [-7.761, 4.998, 7.626], [-1.557, 4.998, 7.634], [-4.655, 4.997, 7.634], [-4.653, 3.097, 7.62], [-1.559, 3.097, 7.62], [-7.758, 3.096, 7.617], [-10.876, 3.096, 7.616], [-9.317, 2.505, 8.496], [-9.317, 0.614, 8.501], [-0.006, 2.506, 8.506], [-6.205, 2.506, 8.507], [-3.106, 2.507, 8.516], [-0.004, 0.614, 8.518], [-6.207, 0.613, 8.521], [-3.106, 0.613, 8.541], [-9.317, 3.129, 10.285], [-0.013, 3.128, 10.299], [-6.198, 3.128, 10.302], [-9.318, 5.014, 10.324], [-3.107, 3.128, 10.315], [-0.001, 5.014, 10.341], [-6.21, 5.014, 10.345], [-3.106, 5.016, 10.366], [-10.876, 2.502, 11.124], [-7.758, 2.502, 11.127], [-10.864, 0.66, 11.128], [-7.772, 0.66, 11.13], [-1.561, 2.506, 11.182], [-4.651, 2.506, 11.187], [-1.545, 0.656, 11.192], [-4.665, 0.655, 11.202], [-10.654, 0.744, 13.126], [-8.027, 0.744, 13.126], [-3.14, 0.735, 13.206], [-0.756, 0.732, 13.133], [-5.517, 0.732, 13.136], [-3.132, 3.215, 13.342], [-5.636, 3.231, 13.387], [-0.63, 3.233, 13.393], [-8.112, 3.255, 13.441], [-10.579, 3.255, 13.444], [-4.372, 1.968, 15.099], [-1.902, 4.498, 15.099], [-4.366, 4.496, 15.099], [-1.895, 1.966, 15.098], [-6.85, 1.956, 15.087], [-11.839, 1.954, 15.086], [-9.344, 1.952, 15.084], [-6.84, 4.526, 15.096], [-11.849, 4.528, 15.096], [-9.344, 4.542, 15.099], [-0.65, 3.24, 16.912], [-10.589, 3.244, 16.894], [-8.101, 3.244, 16.895], [-5.617, 3.24, 16.915], [-3.133, 3.238, 16.926], [-0.655, 0.754, 16.939], [-10.592, 0.76, 16.935], [-8.097, 0.76, 16.936], [-5.612, 0.755, 16.94], [-3.134, 0.753, 16.939], [-11.832, 2.003, 18.746], [-9.345, 2.005, 18.739], [-6.858, 2.004, 18.749], [-4.374, 2.001, 18.762], [-1.892, 2.0, 18.76], [-11.828, 4.484, 18.74], [-9.345, 4.484, 18.733], [-6.862, 4.485, 18.743], [-4.376, 4.487, 18.753], [-1.89, 4.486, 18.752], [-10.587, 0.753, 20.563], [-8.103, 0.754, 20.565], [-5.618, 0.754, 20.578], [-3.133, 0.754, 20.585], [-0.647, 0.753, 20.575], [-10.587, 3.243, 20.559], [-8.103, 3.245, 20.561], [-5.617, 3.252, 20.572], [-3.133, 3.254, 20.58], [-0.649, 3.249, 20.57], [-9.345, 4.476, 22.394], [-6.862, 4.483, 22.41], [-4.377, 4.492, 22.429], [-1.888, 4.49, 22.426], [-11.829, 4.48, 22.405], [-9.346, 1.994, 22.377], [-6.867, 2.003, 22.376], [-4.379, 2.012, 22.38], [-1.885, 2.01, 22.38], [-11.824, 2.0, 22.377]]}}, {"contact_face": "(111)", "contact_strains_percent": [6.3, -1.7], "area_angstrom2": 46.3, "formula": "Al54Cu56N54", "electron_barrier_eV": 3.11, "hole_barrier_eV": 2.5, "interface_energy_J_per_m2": 2.39, "k_mesh": [6, 4, 1], "largest_force_eV_per_angstrom": 0.076, "relaxation_settled": true, "thickest_mixed_layer_angstrom": 0.0, "contact_atoms": 56, "contact_atoms_over_3.6_angstrom_from_the_semiconductors": 40, "structure_from_the_learned_potential": {"lattice_angstrom": [[0.0, 4.974, 0.0], [-9.318, 0.0, 0.0], [-1.899, 1.286, 38.787]], "species": ["Cu", "Cu", "Cu", "Cu", "Cu", "Cu", "Cu", "Cu", "Cu", "Cu", "Cu", "Cu", "Cu", "Cu", "Cu", "Cu", "N", "N", "N", "Al", "Al", "Al", "Al", "Al", "Al", "N", "N", "N", "N", "N", "N", "Al", "Al", "Al", "N", "N", "N", "Al", "Al", "Al", "Al", "N", "Al", "N", "Al", "N", "Al", "N", "Al", "N", "Al", "N", "Al", "N", "Al", "N", "Al", "N", "Al", "N", "Al", "N", "Al", "N", "Al", "N", "Al", "N", "Al", "N", "Al", "N", "Al", "N", "Al", "N", "Al", "N", "Al", "N", "Al", "N", "Al", "N", "Al", "N", "Al", "N", "Al", "N", "Al", "N", "Al", "N", "Al", "N", "Al", "N", "Al", "N", "Al", "Al", "Al", "N", "N", "N", "Al", "Al", "Al", "N", "N", "N", "N", "N", "N", "Al", "Al", "Al", "Al", "Al", "Al", "N", "N", "N", "Cu", "Cu", "Cu", "Cu", "Cu", "Cu", "Cu", "Cu", "Cu", "Cu", "Cu", "Cu", "Cu", "Cu", "Cu", "Cu", "Cu", "Cu", "Cu", "Cu", "Cu", "Cu", "Cu", "Cu", "Cu", "Cu", "Cu", "Cu", "Cu", "Cu", "Cu", "Cu", "Cu", "Cu", "Cu", "Cu", "Cu", "Cu", "Cu", "Cu"], "cartesian_positions_angstrom": [[-2.426, 0.851, -15.376], [-4.698, 4.543, -15.375], [-0.073, 4.532, -15.363], [-7.042, 0.836, -15.352], [-2.445, 3.309, -15.334], [-0.123, 2.076, -15.325], [-7.18, 3.27, -15.278], [-4.823, 2.12, -15.256], [-6.186, 4.544, -13.477], [-8.51, 0.801, -13.41], [-1.562, 4.625, -13.406], [-3.908, 0.809, -13.397], [-1.586, 2.037, -13.281], [-3.759, 3.303, -13.167], [-8.717, 3.291, -13.166], [-6.241, 2.072, -13.078], [-6.215, 3.096, -11.25], [-3.115, 3.1, -11.201], [-9.314, 3.1, -11.197], [-3.098, 4.958, -11.139], [-0.013, 4.957, -11.138], [-6.214, 4.973, -11.125], [-1.555, 2.509, -10.346], [-4.664, 2.504, -10.347], [-7.763, 2.504, -10.346], [-7.773, 0.612, -10.306], [-4.656, 0.613, -10.304], [-1.555, 0.617, -10.303], [-1.555, 3.088, -8.538], [-4.663, 3.087, -8.538], [-7.762, 3.086, -8.537], [-1.554, 4.98, -8.489], [-7.768, 4.978, -8.489], [-4.657, 4.979, -8.489], [-6.213, 0.601, -7.622], [-3.107, 0.603, -7.62], [-9.32, 0.602, -7.62], [-3.108, 2.503, -7.628], [-9.318, 2.503, -7.629], [-6.213, 2.501, -7.626], [-6.212, 0.012, -5.821], [-6.212, 3.088, -5.835], [-3.106, 0.013, -5.82], [-3.106, 3.088, -5.836], [0.0, 0.013, -5.82], [0.0, 3.088, -5.836], [-7.765, 2.501, -4.931], [-7.765, 0.602, -4.931], [-4.659, 2.501, -4.931], [-4.659, 0.602, -4.931], [-1.553, 2.501, -4.931], [-1.553, 0.602, -4.931], [-4.659, 0.014, -3.138], [-4.659, 3.089, -3.138], [-1.553, 0.014, -3.138], [-1.553, 3.089, -3.138], [-7.765, 0.014, -3.138], [-7.765, 3.089, -3.138], [-6.212, 2.501, -2.242], [-6.212, 0.602, -2.242], [-3.106, 2.501, -2.242], [-3.106, 0.602, -2.242], [0.0, 2.501, -2.242], [0.0, 0.602, -2.242], [-3.106, 0.014, -0.448], [-3.106, 3.089, -0.448], [0.0, 0.014, -0.448], [0.0, 3.089, -0.448], [-6.212, 0.014, -0.448], [-6.212, 3.089, -0.448], [-4.659, 2.501, 0.448], [-4.659, 0.602, 0.448], [-1.553, 2.501, 0.448], [-1.553, 0.602, 0.448], [-7.765, 2.501, 0.448], [-7.765, 0.602, 0.448], [-1.553, 0.014, 2.242], [-1.553, 3.089, 2.242], [-7.765, 0.014, 2.242], [-7.765, 3.089, 2.242], [-4.659, 0.014, 2.242], [-4.659, 3.089, 2.242], [-3.106, 2.501, 3.138], [-3.106, 0.602, 3.138], [0.0, 2.501, 3.138], [0.0, 0.602, 3.138], [-6.212, 2.501, 3.138], [-6.212, 0.602, 3.138], [0.0, 0.014, 4.931], [0.0, 3.089, 4.931], [-6.212, 0.014, 4.931], [-6.212, 3.089, 4.931], [-3.106, 0.014, 4.931], [-3.106, 3.089, 4.931], [-1.552, 2.5, 5.821], [-1.553, 0.602, 5.834], [-7.765, 2.5, 5.82], [-7.765, 0.602, 5.836], [-4.659, 2.5, 5.82], [-4.659, 0.602, 5.836], [-1.551, 4.99, 7.626], [-4.658, 4.991, 7.628], [-7.765, 4.991, 7.628], [-4.659, 3.091, 7.62], [-7.764, 3.091, 7.62], [-1.551, 3.09, 7.622], [-3.107, 2.494, 8.488], [-6.212, 2.496, 8.49], [-9.314, 2.494, 8.491], [-3.102, 0.602, 8.534], [-0.002, 0.602, 8.539], [-6.213, 0.604, 8.538], [-3.108, 3.103, 10.301], [-6.212, 3.108, 10.303], [-9.31, 3.102, 10.308], [-3.102, 4.993, 10.342], [-0.002, 4.994, 10.348], [-6.211, 5.0, 10.347], [-1.551, 2.488, 11.125], [-4.667, 2.474, 11.132], [-7.753, 2.478, 11.144], [-4.651, 0.619, 11.192], [-7.77, 0.617, 11.209], [-1.555, 0.612, 11.242], [-1.584, 4.605, 13.083], [-4.084, 0.845, 13.165], [-8.455, 0.836, 13.166], [-6.285, 4.562, 13.275], [-8.659, 3.311, 13.399], [-3.945, 3.332, 13.402], [-6.28, 2.173, 13.405], [-1.674, 2.106, 13.488], [-3.025, 4.65, 15.254], [-0.669, 0.832, 15.279], [-7.736, 4.598, 15.325], [-5.402, 0.86, 15.328], [-0.805, 3.373, 15.356], [-7.773, 2.086, 15.359], [-5.429, 3.38, 15.374], [-3.154, 2.101, 15.38], [-2.199, 0.872, 17.339], [-2.259, 3.365, 17.365], [-9.214, 4.594, 17.367], [-6.886, 0.864, 17.368], [-9.236, 2.115, 17.362], [-6.908, 3.353, 17.371], [-4.535, 4.604, 17.355], [-4.588, 2.116, 17.383], [-1.378, 4.6, 19.391], [-1.382, 2.115, 19.388], [-8.373, 3.356, 19.406], [-6.042, 4.6, 19.394], [-8.366, 0.874, 19.389], [-6.046, 2.114, 19.398], [-3.722, 3.355, 19.406], [-3.691, 0.87, 19.372], [-0.537, 3.348, 21.427], [-0.51, 0.869, 21.42], [-7.495, 2.12, 21.43], [-5.22, 3.364, 21.436], [-7.544, 4.604, 21.44], [-5.161, 0.873, 21.397], [-2.845, 2.109, 21.419], [-2.861, 4.596, 21.412]]}, "structure_relaxed_in_r2scan": {"lattice_angstrom": [[0.0, 4.974, 0.0], [-9.318, 0.0, 0.0], [-1.873, 1.311, 38.783]], "species": ["Cu", "Cu", "Cu", "Cu", "Cu", "Cu", "Cu", "Cu", "Cu", "Cu", "Cu", "Cu", "Cu", "Cu", "Cu", "Cu", "N", "N", "N", "Al", "Al", "Al", "Al", "Al", "Al", "N", "N", "N", "N", "N", "N", "Al", "Al", "Al", "N", "N", "N", "Al", "Al", "Al", "Al", "N", "Al", "N", "Al", "N", "Al", "N", "Al", "N", "Al", "N", "Al", "N", "Al", "N", "Al", "N", "Al", "N", "Al", "N", "Al", "N", "Al", "N", "Al", "N", "Al", "N", "Al", "N", "Al", "N", "Al", "N", "Al", "N", "Al", "N", "Al", "N", "Al", "N", "Al", "N", "Al", "N", "Al", "N", "Al", "N", "Al", "N", "Al", "N", "Al", "N", "Al", "N", "Al", "Al", "Al", "N", "N", "N", "Al", "Al", "Al", "N", "N", "N", "N", "N", "N", "Al", "Al", "Al", "Al", "Al", "Al", "N", "N", "N", "Cu", "Cu", "Cu", "Cu", "Cu", "Cu", "Cu", "Cu", "Cu", "Cu", "Cu", "Cu", "Cu", "Cu", "Cu", "Cu", "Cu", "Cu", "Cu", "Cu", "Cu", "Cu", "Cu", "Cu", "Cu", "Cu", "Cu", "Cu", "Cu", "Cu", "Cu", "Cu", "Cu", "Cu", "Cu", "Cu", "Cu", "Cu", "Cu", "Cu"], "cartesian_positions_angstrom": [[-2.423, 0.823, -15.414], [-4.678, 4.518, -15.395], [-0.072, 4.507, -15.372], [-7.039, 0.844, -15.374], [-2.444, 3.286, -15.347], [-0.106, 2.058, -15.351], [-7.169, 3.279, -15.261], [-4.819, 2.103, -15.253], [-6.144, 4.59, -13.502], [-8.491, 0.78, -13.434], [-1.552, 4.596, -13.433], [-3.876, 0.795, -13.421], [-1.577, 1.998, -13.358], [-3.729, 3.272, -13.15], [-8.746, 3.257, -13.155], [-6.233, 2.107, -13.058], [-6.214, 3.102, -11.216], [-3.122, 3.129, -11.175], [-9.308, 3.127, -11.173], [-3.104, 4.984, -11.162], [-0.009, 4.982, -11.167], [-6.214, 4.981, -11.144], [-1.556, 2.524, -10.36], [-4.666, 2.512, -10.346], [-7.763, 2.511, -10.348], [-7.769, 0.62, -10.293], [-4.66, 0.622, -10.288], [-1.554, 0.631, -10.301], [-1.555, 3.093, -8.532], [-4.664, 3.091, -8.522], [-7.763, 3.09, -8.524], [-1.554, 4.987, -8.508], [-7.769, 4.983, -8.502], [-4.658, 4.984, -8.5], [-6.214, 0.603, -7.616], [-3.105, 0.605, -7.616], [-9.321, 0.605, -7.617], [-3.107, 2.505, -7.634], [-9.32, 2.505, -7.635], [-6.213, 2.503, -7.628], [-6.212, 0.013, -5.826], [-6.212, 3.089, -5.827], [-3.105, 0.014, -5.827], [-3.106, 3.089, -5.83], [-0.001, 0.014, -5.827], [-0.0, 3.089, -5.831], [-7.765, 2.501, -4.931], [-7.765, 0.602, -4.931], [-4.659, 2.501, -4.931], [-4.659, 0.602, -4.931], [-1.553, 2.501, -4.931], [-1.553, 0.602, -4.931], [-4.659, 0.014, -3.138], [-4.659, 3.089, -3.138], [-1.553, 0.014, -3.138], [-1.553, 3.089, -3.138], [-7.765, 0.014, -3.138], [-7.765, 3.089, -3.138], [-6.212, 2.501, -2.242], [-6.212, 0.602, -2.242], [-3.106, 2.501, -2.242], [-3.106, 0.602, -2.242], [0.0, 2.501, -2.242], [0.0, 0.602, -2.242], [-3.106, 0.014, -0.448], [-3.106, 3.089, -0.448], [0.0, 0.014, -0.448], [0.0, 3.089, -0.448], [-6.212, 0.014, -0.448], [-6.212, 3.089, -0.448], [-4.659, 2.501, 0.448], [-4.659, 0.602, 0.448], [-1.553, 2.501, 0.448], [-1.553, 0.602, 0.448], [-7.765, 2.501, 0.448], [-7.765, 0.602, 0.448], [-1.553, 0.014, 2.242], [-1.553, 3.089, 2.242], [-7.765, 0.014, 2.242], [-7.765, 3.089, 2.242], [-4.659, 0.014, 2.242], [-4.659, 3.089, 2.242], [-3.106, 2.501, 3.138], [-3.106, 0.602, 3.138], [0.0, 2.501, 3.138], [0.0, 0.602, 3.138], [-6.212, 2.501, 3.138], [-6.212, 0.602, 3.138], [0.0, 0.014, 4.931], [0.0, 3.089, 4.931], [-6.212, 0.014, 4.931], [-6.212, 3.089, 4.931], [-3.106, 0.014, 4.931], [-3.106, 3.089, 4.931], [-1.553, 2.499, 5.826], [-1.553, 0.601, 5.827], [-7.764, 2.5, 5.827], [-7.765, 0.602, 5.83], [-4.66, 2.5, 5.827], [-4.66, 0.602, 5.83], [-1.554, 4.988, 7.628], [-4.662, 4.991, 7.634], [-7.766, 4.99, 7.634], [-4.663, 3.09, 7.617], [-7.765, 3.09, 7.616], [-1.554, 3.088, 7.616], [-3.11, 2.496, 8.501], [-6.215, 2.499, 8.508], [-9.316, 2.495, 8.502], [-3.105, 0.603, 8.52], [-0.004, 0.602, 8.523], [-6.215, 0.605, 8.533], [-3.108, 3.105, 10.29], [-6.217, 3.116, 10.3], [-9.317, 3.104, 10.293], [-3.106, 4.995, 10.343], [-0.007, 4.994, 10.347], [-6.216, 5.01, 10.362], [-1.552, 2.487, 11.145], [-4.667, 2.494, 11.158], [-7.762, 2.494, 11.17], [-4.649, 0.64, 11.171], [-7.782, 0.636, 11.182], [-1.558, 0.609, 11.205], [-1.588, 4.638, 13.06], [-4.102, 0.826, 13.156], [-8.415, 0.814, 13.156], [-6.274, 4.537, 13.359], [-8.675, 3.286, 13.426], [-3.975, 3.314, 13.429], [-6.284, 2.156, 13.43], [-1.703, 2.142, 13.509], [-3.032, 4.644, 15.246], [-0.668, 0.844, 15.265], [-7.752, 4.586, 15.344], [-5.394, 0.85, 15.346], [-0.811, 3.39, 15.374], [-7.764, 2.068, 15.372], [-5.431, 3.368, 15.413], [-3.16, 2.09, 15.405], [-2.184, 0.866, 17.334], [-2.263, 3.362, 17.374], [-9.21, 4.6, 17.374], [-6.869, 0.855, 17.369], [-9.229, 2.121, 17.36], [-6.917, 3.345, 17.384], [-4.518, 4.6, 17.365], [-4.584, 2.115, 17.401], [-1.366, 4.605, 19.394], [-1.36, 2.118, 19.379], [-8.366, 3.361, 19.415], [-6.033, 4.596, 19.394], [-8.35, 0.878, 19.378], [-6.038, 2.113, 19.394], [-3.713, 3.356, 19.416], [-3.664, 0.873, 19.36], [-0.514, 3.365, 21.421], [-0.486, 0.881, 21.414], [-7.468, 2.122, 21.421], [-5.212, 3.365, 21.431], [-7.529, 4.609, 21.439], [-5.133, 0.877, 21.371], [-2.81, 2.111, 21.401], [-2.849, 4.601, 21.406]]}}], "run_times": ["structure search with the learned potential PET-MAD, 5 runs (153 to 228 atoms): 679 to 1,707 s each on 16 vCPUs (AMD EPYC).", "r²SCAN relaxation in our DFT code, 3 runs (164 to 224 atoms): 342 to 1,164 s each on 16 vCPUs (AMD EPYC, Intel Xeon).", "r²SCAN single point in our DFT code (164 atoms): 2,579 s on 16 vCPUs (Intel Xeon).", "r²SCAN single point in our DFT code, 2 runs (164 to 224 atoms): 310 to 375 s each on 16 vCPUs (AMD EPYC)."]}